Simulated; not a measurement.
{"formula": "YbB6", "space_group": "Pm-3m", "property": "the elastic constants, and the bulk, shear and Young's moduli, in HSE06+D3", "method": {"name": "small strains in HSE06, starting from the crystal as relaxed in HSE06+D3", "program": "dft", "run_in": "HSE06+D3", "as_run": ["The DFT code strained the relaxed crystal in HSE06+D3. Its stresses are corrected for a coarse k-mesh by runs of r²SCAN+rVV10. r²SCAN has next to no gap there, so that correction is rough."], "in_general": "The crystal is relaxed in HSE06, with D3 dispersion if its ground state is in HSE06+D3 or has layers, chains or molecules, and strained slightly along each independent direction, in its magnetic order. Each cell's atoms are relaxed on a coarse k-mesh, and r²SCAN's change of stress on a fine one corrects for that, except in magnetic, correlated or nearly gapless insulators. The moduli are Hill's means at 0 K. The DFT code relaxes the crystal and each strained cell's atoms, and gives the stresses. Our own scripts combine them and fit the constants."}, "caution": "Some of these results are doubtful; see the notes after them.", "values": {"bulk_modulus_in_HSE06+D3_in_GPa": 162, "shear_modulus_in_HSE06+D3_in_GPa": 99, "Young's_modulus_in_HSE06+D3_in_GPa": 247}, "structure": {"cell": {"a": 4.093}, "sites": [["Yb", "1a", 0, 0, 0], ["B", "6f", 0.2015, 0.5, 0.5]], "relaxed_in": "HSE06+D3", "starting_structure": "a calculated one from the Materials Project"}, "notes_on_the_results": {"notes": ["The DFT code strained the relaxed crystal in HSE06+D3. Its stresses are corrected for a coarse k-mesh by runs of r²SCAN+rVV10. r²SCAN has next to no gap there, so that correction is rough.", "Elastic constants in GPa (atoms relaxed under strains of about 2%): C₁₁ = 482, C₁₂ = 2.8, C₄₄ = 49.4.", "A polycrystal, by Hill's mean: bulk modulus 162 GPa, shear modulus 98.9 GPa, Young's modulus 247 GPa, Poisson's ratio 0.25. The crystal is so anisotropic that the mean is only a rough guide, since Reuss's and Voigt's bounds put the shear modulus between 72.4 and 125 GPa.", "With 500 k-points on the coarse mesh in place of 256, the bulk and shear moduli are 162 and 99.2 GPa, and single strains' stiffnesses move by up to 1%.", "Held at the hybrid's lattice and not its own, and with its atoms relaxed, r²SCAN+rVV10 gives a bulk modulus of 168 GPa and a shear modulus of 90.8 GPa."], "on_the_method": {"caveats": ["With 500 k-points on the coarse mesh in place of 256, the bulk and shear moduli are 162 and 99.2 GPa, and single strains' stiffnesses move by up to 1%."]}}, "run_times": {"this_calculation": ["r²SCAN+rVV10 relaxation in a fixed cell for the elastic constants, 3 runs (7 atoms, 17×17×17 k-mesh): from 9 s (4 steps) to 48 s (5 steps) on 16 vCPUs (AMD EPYC), summing to 1.7 min.", "HSE06+D3 relaxation in a fixed cell for the elastic constants, 2 runs (7 atoms, 256 k-points, 4 steps): 46 to 94 s each on 16 vCPUs (AMD EPYC).", "r²SCAN+rVV10 single point for the elastic constants, 4 runs (7 atoms): from 4 s (256 k-points) to 8 s (500 k-points) on 4 vCPUs, summing to 23 s.", "r²SCAN+rVV10 single point for the elastic constants, 2 runs (7 atoms, 17×17×17 k-mesh): 8 to 12 s each on 16 vCPUs (AMD EPYC).", "HSE06+D3 single point for the elastic constants, 2 runs (7 atoms, 500 k-points): 61 s to 1.8 min each on 16 vCPUs (Intel Xeon).", "Together these used 1.9 vCPU-hours."]}}